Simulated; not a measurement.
{"material": "amorphous SiO₂/largely crystalline HfO₂ with an oxide layer of 50% Ca and 50% Nb, at 3.6×10¹⁴ cations/cm²", "family": "thinner and thicker dipole layers between amorphous silica and largely crystalline hafnia", "design": {"dopant": "Ca", "codopant": "Nb", "share": 50, "cations": 4}, "added_cations_1e14_per_cm2": {"Ca": 1.81, "Nb": 1.81}, "method": "Learned potentials made this structure. NEP89 quenched the two films, and PET-MAD relaxed them, and then, with every mass set to 25 u, melted the middle of the stack at 5000 K, held it at 3200 K for 4.5 ps, cooled it to 1400 K in 9 ps and then to 100 K, and relaxed it. r²SCAN at 500 eV (PAW, Γ point, dipole correction) then relaxed it for up to 12 steps, towards 0.12 eV/Å. Atoms tagged 0 stayed where the potentials put them, and those tagged 2 moved as one body. The undoped stacks' and crystalline oxides' values were calculated beforehand in the DFT code, with the same PAW files. A threshold shift is the vacuum step of a blank, which is the same stack with a layer of HfO₂, less this stack's. The blank's layer has as many cations as this one. What HSE06 adds to the blank is taken from a blank with eight. No cell was tested for whether bonds still join the silica to the hafnia.", "check_against_measurements": "At this dose the method failed its check. With La, Al and Y, mean shifts from the blank were 0.165 V off, where predicting no shift gives 0.166, though the three came out in the measured order. From the stack with no layer, which wasn't the check's zero, they were 0.05 V off. The measured values were interpolated or scaled from other doses, and the other elements and quantities are unchecked at this one. No measured shift was compared for Ca. No measured shift was compared for Nb.", "limits": "There is no silicon channel, gate metal or fixed charge, and the layer was put at the interface by hand. The potentials have no explicit long-range electrostatics. PET-MAD's energies favour large dipoles more than r²SCAN's do, so it probably exaggerates differences between layers. The slab's free faces can set its gap. The melt's height is fixed by an assumed volume for each oxide, which the added thickness mostly repeats.", "note": "This is one small glass. Its step scatters from glass to glass by 0.6 to 1.2 V, depending on the layer, so only the mean of many is a prediction. A state's shares are as the DFT code divides it among the atoms, and another division would give other shares.", "zero_of_the_shifts": "The blank only adds HfO₂ to HfO₂, which should shift nothing, yet its vacuum step lies 0.21 ± 0.05 V from that of the stack with no layer, for an unknown cause. So the zero of these shifts is unsure by about that much, and those from the blank were mostly more negative than the measured ones.", "threshold_shift_of_all_cells_V": {"mean": -0.224, "standard_error": 0.067, "cells": 128, "mean_from_the_stack_with_no_layer": -0.011}, "r2SCAN": {"vacuum_step_hafnia_less_silica_eV": -1.192, "slab_gap_eV": 3.296, "highest_filled_state_shares": {"O": 0.94, "Si": 0.04, "Hf": 0.0, "Nb": 0.0, "Ca": 0.02}, "lowest_empty_state_shares": {"O": 0.35, "Si": 0.01, "Hf": 0.05, "Nb": 0.59, "Ca": 0.0}, "threshold_shift_V": -0.219, "largest_force_left_eV_per_angstrom": 0.095, "dopants": {"Ca": {"effective_coordination_number": 4.23, "oxygen_bond_angstrom": 2.375, "share_of_its_oxygens_on_Si": 0.67, "share_of_its_oxygens_on_Hf": 0.67}, "Nb": {"effective_coordination_number": 3.88, "oxygen_bond_angstrom": 1.887, "share_of_its_oxygens_on_Si": 0.44, "share_of_its_oxygens_on_Hf": 0.56}}, "Si_O_Si_bridges": 41, "oxygens_on_one_Si": 14, "O_O_bonds": 0}, "structure_from_the_learned_potentials": {"cell_angstrom": [10.5, 10.5, 28.0], "elements": "O Si O Si O O Si Si O Si O Si O O O O Si O O O O Si Si O O O Si O O O O O Si O O O O Si O O O O Si O O Si Si Si O O O Si O O Si O O O O O O Si Si O O O O O Si Si Si Si O Hf O O Hf O O O Hf Hf O O O Hf O Hf O Hf O O Hf O O O O Hf O O O O O Hf Hf O O Hf Hf O O Hf Hf O Hf O O Hf O O O O O O O O Hf O Hf O Hf O O O O O O Hf O O O Hf Hf Hf Nb O O O Ca O O O Nb O Ca", "tags": "00111000011111000101011110011001010101110110101111110011011000000000001111222222211212111121222212111111212122222222212111122221112212121111211111111111111", "positions_angstrom": [[10.264, 2.8, 5.423], [2.263, 7.018, 6.968], [1.632, 5.691, 14.446], [6.26, 1.435, 11.344], [4.193, 8.717, 9.953], [3.798, 2.827, 8.213], [10.419, 5.594, 7.463], [8.931, 3.667, 5.932], [3.517, 6.931, 5.965], [8.49, 5.966, 13.948], [5.969, 2.408, 10.023], [4.391, 2.456, 9.654], [10.156, 2.535, 12.466], [4.273, 9.354, 15.455], [2.628, 7.058, 8.548], [5.298, 7.05, 7.788], [6.586, 6.3, 8.381], [7.744, 1.641, 11.931], [7.691, 7.498, 8.446], [8.929, 6.523, 10.554], [1.378, 5.684, 6.784], [3.622, 9.076, 14.008], [6.183, 1.167, 15.678], [9.367, 2.353, 9.925], [0.624, 0.204, 11.016], [4.754, 1.205, 6.271], [3.985, 2.627, 6.608], [6.085, 10.39, 10.855], [2.254, 8.147, 14.206], [5.816, 10.239, 8.242], [1.142, 0.468, 6.054], [5.789, 4.959, 17.424], [9.658, 3.0, 8.493], [4.846, 1.477, 14.838], [2.437, 2.69, 6.06], [1.596, 4.446, 11.757], [10.167, 6.987, 8.24], [7.701, 5.645, 11.138], [3.598, 3.509, 10.585], [5.092, 1.838, 12.374], [7.506, 3.908, 5.146], [1.612, 8.338, 10.527], [4.975, 10.101, 9.709], [3.308, 9.922, 7.364], [6.268, 8.392, 17.588], [5.055, 7.336, 6.201], [0.594, 9.532, 9.989], [9.077, 7.526, 9.298], [6.525, 5.758, 9.958], [8.142, 4.103, 11.276], [9.567, 8.947, 9.821], [3.13, 4.818, 11.462], [1.452, 8.335, 6.46], [1.031, 9.946, 8.46], [2.957, 7.636, 10.0], [3.893, 0.888, 9.876], [5.306, 8.948, 5.978], [3.337, 6.289, 10.817], [7.438, 6.135, 12.671], [5.923, 6.235, 5.336], [10.247, 4.506, 8.646], [1.723, 9.815, 7.038], [6.281, 4.722, 5.907], [6.855, 5.044, 7.396], [4.933, 3.802, 5.979], [8.547, 2.899, 7.315], [9.44, 5.187, 6.242], [0.447, 2.175, 7.908], [0.943, 2.064, 6.339], [4.836, 10.209, 6.936], [3.934, 1.497, 13.483], [8.898, 2.696, 11.456], [9.249, 3.848, 17.639], [2.358, 6.609, 18.636], [0.588, 6.472, 22.791], [0.583, 8.913, 22.852], [9.337, 2.525, 22.43], [2.334, 6.521, 20.832], [4.083, 6.47, 22.789], [2.335, 1.273, 20.848], [2.334, 7.767, 22.421], [0.543, 9.491, 17.675], [3.983, 4.923, 12.846], [9.334, 9.246, 21.039], [7.361, 2.665, 18.612], [5.836, 2.525, 22.43], [7.045, 2.524, 15.757], [5.639, 1.693, 18.868], [4.051, 7.809, 18.604], [0.693, 4.292, 17.034], [5.831, 6.525, 20.831], [0.112, 9.4, 15.67], [0.587, 5.108, 21.314], [2.334, 3.991, 21.033], [7.585, 8.914, 22.854], [0.585, 3.67, 22.849], [2.28, 0.205, 17.305], [9.334, 7.769, 22.422], [7.671, 5.912, 19.005], [3.988, 2.669, 18.616], [2.365, 5.231, 17.25], [0.83, 2.717, 18.388], [4.034, 5.444, 19.319], [0.809, 3.942, 13.611], [4.085, 10.36, 21.33], [0.62, 7.939, 19.029], [9.337, 6.521, 20.835], [9.357, 2.011, 18.73], [7.586, 10.361, 21.332], [5.836, 3.996, 21.035], [7.586, 1.228, 22.807], [2.335, 2.523, 22.43], [0.585, 10.36, 21.331], [9.338, 3.991, 21.031], [7.588, 5.108, 21.312], [0.588, 1.226, 22.807], [4.083, 8.912, 22.85], [3.871, 9.372, 17.37], [4.086, 1.226, 22.806], [5.628, 0.599, 17.142], [4.113, 0.087, 19.194], [9.365, 7.319, 14.21], [9.348, 0.686, 17.284], [5.836, 9.25, 21.043], [7.588, 3.67, 22.845], [5.835, 1.277, 20.848], [5.834, 7.768, 22.421], [4.438, 7.907, 13.227], [5.646, 6.451, 18.652], [4.392, 6.219, 15.497], [4.085, 5.107, 21.314], [2.334, 9.246, 21.039], [7.429, 0.049, 19.116], [9.336, 1.272, 20.849], [0.553, 0.287, 19.267], [7.583, 6.473, 22.785], [7.344, 10.478, 15.53], [2.393, 1.527, 18.812], [8.988, 8.535, 17.765], [2.099, 8.16, 17.051], [4.084, 3.668, 22.846], [9.567, 6.647, 18.682], [0.551, 7.482, 15.208], [7.419, 4.194, 16.787], [3.531, 6.367, 14.036], [7.755, 5.453, 15.302], [0.554, 5.341, 19.177], [2.613, 2.402, 13.357], [1.624, 2.004, 11.187], [10.339, 6.265, 16.76], [9.597, 4.849, 13.574], [3.441, 10.455, 13.2], [7.55, 9.688, 17.431], [0.512, 3.072, 15.424], [9.691, 0.939, 15.058]]}, "structure_after_r2SCAN": {"cell_angstrom": [10.5, 10.5, 28.0], "elements": "O Si O Si O O Si Si O Si O Si O O O O Si O O O O Si Si O O O Si O O O O O Si O O O O Si O O O O Si O O Si Si Si O O O Si O O Si O O O O O O Si Si O O O O O Si Si Si Si O Hf O O Hf O O O Hf Hf O O O Hf O Hf O Hf O O Hf O O O O Hf O O O O O Hf Hf O O Hf Hf O O Hf Hf O Hf O O Hf O O O O O O O O Hf O Hf O Hf O O O O O O Hf O O O Hf Hf Hf Nb O O O Ca O O O Nb O Ca", "tags": "00111000011111000101011110011001010101110110101111110011011000000000001111222222211212111121222212111111212122222222212111122221112212121111211111111111111", "positions_angstrom": [[10.264, 2.8, 5.423], [2.263, 7.018, 6.968], [1.342, 5.983, 14.394], [6.168, 1.497, 11.362], [4.2, 8.736, 9.934], [3.798, 2.827, 8.213], [10.419, 5.594, 7.463], [8.931, 3.667, 5.932], [3.517, 6.931, 5.965], [8.326, 6.222, 13.851], [5.902, 2.47, 10.042], [4.32, 2.49, 9.679], [10.004, 2.658, 12.527], [4.012, 9.644, 15.41], [2.628, 7.058, 8.548], [5.298, 7.05, 7.788], [6.586, 6.3, 8.381], [7.654, 1.703, 11.951], [7.691, 7.498, 8.446], [8.909, 6.5, 10.526], [1.378, 5.684, 6.784], [3.424, 9.292, 13.95], [5.855, 1.572, 15.598], [9.356, 2.422, 9.963], [0.587, 0.251, 10.994], [4.754, 1.205, 6.271], [3.985, 2.627, 6.608], [6.035, 10.45, 10.878], [2.026, 8.43, 14.123], [5.816, 10.239, 8.242], [1.142, 0.468, 6.054], [5.512, 5.479, 17.348], [9.658, 3.0, 8.493], [4.48, 1.785, 14.806], [2.437, 2.69, 6.06], [1.433, 4.595, 11.651], [10.167, 6.987, 8.24], [7.624, 5.709, 11.106], [3.492, 3.552, 10.591], [4.995, 1.941, 12.369], [7.506, 3.908, 5.146], [1.618, 8.379, 10.528], [4.96, 10.134, 9.703], [3.308, 9.922, 7.364], [5.991, 8.828, 17.548], [5.055, 7.336, 6.201], [0.587, 9.557, 9.993], [9.078, 7.529, 9.293], [6.459, 5.788, 9.938], [8.005, 4.156, 11.282], [9.571, 8.944, 9.827], [3.009, 4.878, 11.46], [1.452, 8.335, 6.46], [1.031, 9.946, 8.46], [2.956, 7.673, 9.988], [3.868, 0.908, 9.861], [5.306, 8.948, 5.978], [3.326, 6.341, 10.833], [7.282, 6.31, 12.569], [5.923, 6.235, 5.336], [10.247, 4.506, 8.646], [1.723, 9.815, 7.038], [6.281, 4.722, 5.907], [6.855, 5.044, 7.396], [4.933, 3.802, 5.979], [8.547, 2.899, 7.315], [9.44, 5.187, 6.242], [0.447, 2.175, 7.908], [0.943, 2.064, 6.339], [4.836, 10.209, 6.936], [3.719, 1.688, 13.377], [8.783, 2.777, 11.469], [8.922, 4.298, 17.502], [2.002, 7.129, 18.557], [0.218, 7.096, 22.717], [0.212, 9.538, 22.779], [8.967, 3.15, 22.356], [1.963, 7.145, 20.759], [3.713, 7.095, 22.716], [1.964, 1.898, 20.775], [1.963, 8.391, 22.348], [0.169, 9.995, 17.583], [3.732, 5.002, 12.918], [8.964, 9.87, 20.966], [7.015, 3.138, 18.466], [5.466, 3.15, 22.356], [6.665, 2.955, 15.638], [5.282, 2.206, 18.773], [3.713, 8.339, 18.498], [0.361, 4.774, 16.909], [5.461, 7.149, 20.758], [-0.229, 9.788, 15.566], [0.216, 5.733, 21.24], [1.964, 4.616, 20.959], [7.215, 9.538, 22.781], [0.215, 4.295, 22.775], [1.911, 0.704, 17.219], [8.964, 8.394, 22.349], [7.327, 6.411, 19.008], [3.644, 3.173, 18.443], [2.005, 5.736, 17.19], [0.498, 3.251, 18.312], [3.68, 5.995, 19.234], [0.64, 4.211, 13.551], [3.714, 10.984, 21.257], [0.256, 8.48, 18.946], [8.967, 7.146, 20.762], [9.046, 2.488, 18.612], [7.216, 10.986, 21.259], [5.466, 4.62, 20.962], [7.216, 1.853, 22.734], [1.965, 3.148, 22.357], [0.214, 10.985, 21.257], [8.968, 4.616, 20.957], [7.218, 5.732, 21.238], [0.218, 1.851, 22.733], [3.713, 9.536, 22.777], [3.492, 9.873, 17.282], [3.716, 1.85, 22.732], [5.314, 1.036, 17.08], [3.744, 0.637, 19.117], [9.21, 7.571, 14.054], [9.023, 1.146, 17.164], [5.466, 9.874, 20.969], [7.218, 4.295, 22.771], [5.465, 1.902, 20.775], [5.464, 8.392, 22.348], [4.237, 8.103, 13.209], [5.32, 6.964, 18.574], [4.007, 6.496, 15.481], [3.714, 5.732, 21.24], [1.964, 9.871, 20.966], [7.088, 0.57, 19.047], [8.965, 1.897, 20.776], [0.166, 0.848, 19.171], [7.213, 7.098, 22.712], [7.015, 10.896, 15.457], [2.049, 2.049, 18.716], [8.644, 9.025, 17.696], [1.741, 8.65, 16.966], [3.714, 4.293, 22.773], [9.205, 7.169, 18.606], [0.31, 7.891, 15.146], [7.075, 4.601, 16.693], [3.26, 6.578, 13.965], [7.538, 5.798, 15.197], [0.193, 5.889, 19.11], [2.397, 2.567, 13.198], [1.394, 2.154, 11.101], [9.997, 6.745, 16.689], [9.398, 5.059, 13.5], [3.28, 10.64, 13.091], [7.205, 10.178, 17.373], [0.332, 3.427, 15.382], [9.401, 1.324, 14.89]]}, "run_times": ["melt and quench of 2 cells with the learned potential PET-MAD, 64 runs (155 atoms): 2,238 to 5,243 s each on 4 vCPUs (AMD EPYC, Intel Xeon).", "r²SCAN relaxation, 128 runs (155 atoms): 98 to 640 s each on 16 vCPUs (AMD EPYC, Intel Xeon).", "HSE06 single point, 4 runs (155 atoms): 400 to 647 s each on 16 vCPUs (AMD EPYC)."]}